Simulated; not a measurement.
{"formula": "MnSb2O6", "space_group": "P321", "property": "effective masses", "method": {"name": "r²SCAN+U without spin–orbit coupling or phonons, as the bare bands' conductivity masses, averaged over each edge's carriers at 300 K", "program": "The DFT code and BoltzTraP2 26.3.1"}, "notes": ["A carrier's mass is the harmonic mean over directions.", "The distance to the next band is the least at one k-point, among the states within 0.1 eV of the edge.", "The masses are averaged over magnetic domains.", "A density-of-states mass is that of one band with both spins which would hold as many carriers.", "The moments are held in their order, which a real crystal may have lost at 300 K. Another order, even of nearly the same energy, can halve or double a heavy mass.", "These masses can depend strongly on the U, and with the same U two codes differed by a quarter in one of our tests. Real carriers in such a crystal may hop as small polarons, which are left out.", "The remaining notes are on the crystal's structure and ground state.", "In our tests on oxides of divalent Mn or Ni, the gap in r²SCAN with a U was mostly too narrow, by up to 1.8 eV.", "r²SCAN+U can choose the wrong magnetic order, or give one to a crystal that really has none."], "caution": "Some of these results are doubtful; see the notes after them.", "structure": {"cell": {"a": 8.84, "c": 4.737}, "sites": [["Mn", "3e", 0.3681, 0, 0], ["Sb", "1a", 0, 0, 0], ["Sb", "2d", "1/3", "2/3", 0.4934], ["Sb", "3f", 0.6954, 0, 0.5], ["O", "6g", 0.104, 0.2128, 0.2366], ["O", "6g", 0.1174, 0.589, 0.2711], ["O", "6g", 0.2206, 0.7752, 0.7184]], "relaxed_in": "r²SCAN+U (U = 1.7 eV on Mn)", "starting_structure": "a measured one from the Crystallography Open Database"}, "values": {"electron_mass_mₑ": 0.31, "electron_masses_by_direction_mₑ": {"in the ab plane": 0.29, "along c": 0.34}, "electron_density_of_states_mass_mₑ": 0.2, "effective_density_of_conduction_states_at_300_K_per_cm3": 2.2e+18, "conduction_bottom_at": "Γ", "distance_to_the_next_conduction_band_of_its_spin_eV": 2.5, "distance_to_the_conduction_bottom_of_the_other_spin_eV": 0.09, "hole_mass_mₑ": 9.0, "hole_masses_by_direction_mₑ": {"in the ab plane": 6.6, "along c": 30}, "hole_density_of_states_mass_mₑ": 6.0, "effective_density_of_valence_states_at_300_K_per_cm3": 3.7e+20, "valence_top_at": "Γ", "distance_to_the_next_valence_band_of_its_spin_eV": 0.01, "distance_to_the_valence_top_of_the_other_spin_eV": 0.17}, "ground_state": {"method": "r²SCAN+U", "program": "dft", "energy_above_hull_meV_per_atom": 0, "magnetic_order": "ferrimagnetic", "kind_of_order_is_decided_in_this_method": false}, "notes_on_the_results": {"notes": ["The gap of these bands, 1.07 eV, is well under HSE06's, 1.95, so a light band's mass is probably too light.", "The remaining notes are on the crystal's structure and ground state.", "The magnetic order is undecided, since the lowest states are too close to rank with confidence.", "The gap depends on the order: in r²SCAN+U and on the same k-points, another state, with opposed spins and no net moment, has a gap that is 0.20 eV wider."], "on_the_method": {"known_error": "We have no test on magnets or on bands as narrow as its holes', whose masses depend strongly on the functional and the U, and whose real carriers often hop as small polarons."}}, "run_times": {"this_property": ["r²SCAN+U single point with band energies, 6 runs (27 atoms, 144 k-points, spin-polarised): from 66 s (bands at 59 k-points) to 3.6 min (bands at 320 k-points) on 16 vCPUs (AMD EPYC), summing to 15 min.", "BoltzTraP2, band interpolation and Boltzmann transport (27 atoms, 8 bands, 575 irreducible k-points): 45 s on 4 vCPUs (AMD EPYC).", "Together these used 3.9 vCPU-hours."]}}